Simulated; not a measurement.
{"formula": "TlGeTaS5", "space_group": "P-1", "property": "orbital make-up of the electronic states", "method": {"name": "r²SCAN, with Löwdin's projections of the states", "program": "our DFT code", "known_error": "In our tests on 61 crystals, our DFT code and VASP agreed within 0.05 eV on a centre and 1 point on a share nine times in ten, but another choice of orbitals often changes a share by 10 to 60% of itself, and typically moves a centre by 0.1 eV, or by 0.3 for an early metal's d and 0.7 for a metal's p."}, "notes": ["Our DFT code projects the states on free atoms' orbitals, made orthogonal by Löwdin's method, and our own script averages over energy, so counts and shares are approximate.", "A shell's centre is the mean energy of the middle 80% of its filled states, over all its element's atoms, and its marks are the means around their 10% and 90% points. Its count includes its share of the bonds, so a formally empty shell has one too.", "Energies are from the valence-band top, and states are counted down to −17 eV. A shell may have gaps between its marks, so its centre is a mean and needn't be a level. Weight in a distant band can pull a mark far out, and the centre too.", "The shares of the highest filled and the lowest empty state are means over any states that are degenerate with them. Those within 0.3 eV can differ, since a flatter band nearby can outweigh that state.", "The rest of the states lies in shells that aren't named, such as most elements' outer s, or in no orbital, as between the atoms. Most metals' empty p shells aren't projected on, so their neighbours' counts and shares take in part of that weight.", "These states are calculated without spin–orbit coupling, which would split Ta 5d and Tl 6p."], "caution": "The crystal's structure or ground state is in some doubt; see the notes after the results.", "structure": {"cell": {"a": 6.869, "b": 6.997, "c": 8.931, "alpha": 79.91, "beta": 71.94, "gamma": 75.22}, "sites": [["Tl", "2i", 0.0954, 0.4298, 0.2048], ["Ge", "2i", 0.2085, 0.9821, 0.8779], ["Ta", "2i", 0.4732, 0.7608, 0.4949], ["S", "2i", 0.1208, 0.9434, 0.145], ["S", "2i", 0.2451, 0.0674, 0.4985], ["S", "2i", 0.2571, 0.5646, 0.4703], ["S", "2i", 0.3645, 0.2339, 0.7961], ["S", "2i", 0.3931, 0.6978, 0.7906]], "relaxed_in": "r²SCAN", "starting_structure": "a calculated one from the Open Quantum Materials Database"}, "values": {"filled_shells": {"Tl 6s": {"electrons_per_atom": 1.9, "centre_eV": -3.87, "lower_mark_eV": -5.1, "upper_mark_eV": -1.0}, "Tl 6p": {"electrons_per_atom": 0.8, "centre_eV": null, "lower_mark_eV": null, "upper_mark_eV": -0.7}, "Ge 4s": {"electrons_per_atom": 1.2, "centre_eV": -9.64, "lower_mark_eV": -14.4, "upper_mark_eV": -5.5}, "Ge 4p": {"electrons_per_atom": 2.2, "centre_eV": null, "lower_mark_eV": null, "upper_mark_eV": -1.9}, "Ta 5d": {"electrons_per_atom": 3.5, "centre_eV": null, "lower_mark_eV": null, "upper_mark_eV": -1.1}, "S 3p": {"electrons_per_atom": 4.5, "centre_eV": -2.17, "lower_mark_eV": -4.8, "upper_mark_eV": -0.4}}, "shares_within_0.3_eV_of_the_valence_band_top_percent": {"S 3p": 91, "Tl 6s": 4, "Ta 5d": 2, "Tl 6p": 1, "Ge 4p": 1, "the rest": 2}, "shares_within_0.3_eV_of_the_conduction_band_bottom_percent": {"Ta 5d": 69, "S 3p": 20, "Tl 6p": 2, "the rest": 8}, "shares_of_the_highest_filled_state_percent": {"S 3p": 92, "Tl 6s": 5, "Ta 5d": 1, "Tl 6p": 1, "the rest": 1}, "shares_of_the_lowest_empty_state_percent": {"Ta 5d": 73, "S 3p": 15, "Tl 6p": 4, "the rest": 7}}, "ground_state": {"method": "r²SCAN", "program": "our DFT code", "energy_above_hull_meV_per_atom": 0, "magnetic_order": "none"}, "notes_on_the_results": {"notes": ["Part of Tl 6p lies far down, among the s bands, which pull its lower mark down to −12.7 eV, and can pull its centre too, which comes out at −4.06 eV, so neither is given as a value.", "Part of Ge 4p lies far down, among the s bands, which pull its lower mark down to −12.6 eV, and can pull its centre too, which comes out at −6.18 eV, so neither is given as a value.", "Part of Ta 5d lies far down, among the s bands, which pull its lower mark down to −9.9 eV, and can pull its centre too, which comes out at −3.36 eV, so neither is given as a value.", "The remaining notes are on the crystal's structure and ground state.", "Without spin–orbit coupling, a narrow gap in r²SCAN of a compound of Sb, Te, Hg or Tl can be too wide as well as too narrow."]}, "run_times": {"this_property": ["Our DFT code, r²SCAN single point with density of states (16 atoms, 48 k-points, 567-point k-mesh for the density of states): 80 s on 16 vCPUs (Intel Xeon)."]}}